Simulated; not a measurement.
{"formula": "Mg2Zr2Zn", "space_group": "I4/mmm", "property": "orbital make-up of the electronic states", "method": {"name": "r²SCAN, with Löwdin's projections of the states", "program": "our DFT code", "known_error": "In our tests on 61 crystals, our DFT code and VASP agreed within 0.05 eV on a centre and 1 point on a share nine times in ten, but another choice of orbitals often changes a share by 10 to 60% of itself, and typically moves a centre by 0.1 eV, or by 0.3 for an early metal's d and 0.7 for a metal's p."}, "notes": ["Our DFT code projects the states on free atoms' orbitals, made orthogonal by Löwdin's method, and our own script averages over energy, so counts and shares are approximate.", "A shell's centre is the mean energy of the middle 80% of its filled states, over all its element's atoms, and its marks are the means around their 10% and 90% points. Its count includes its share of the bonds, so a formally empty shell has one too.", "In our tests against measurement (in arXiv:1505.05245 and arXiv:2007.11150), r²SCAN put the d states of Zn and Cd 1.6 to 3.2 eV too high.", "Energies are from the Fermi level, and states are counted down to −17 eV. A shell may have gaps between its marks, so its centre is a mean and needn't be a level. Weight in a distant band can pull a mark far out, and the centre too.", "Densities of states are of both spins, and are converged to about 5%, except beside narrow peaks and in dips. Those at the Fermi level are averaged over about 0.1 eV, so beside a steep edge they take in its tail.", "The rest of the states lies in shells that aren't named, such as most elements' outer s, or in no orbital, as between the atoms. Most metals' empty p shells aren't projected on, so their neighbours' counts and shares take in part of that weight."], "caution": "The crystal's structure or ground state is in some doubt; see the notes after the results.", "values": {"filled_shells": {"Zr 4d": {"electrons_per_atom": 3.5, "centre_eV": -1.34, "lower_mark_eV": -3.7, "upper_mark_eV": -0.3}, "Zn 3d": {"electrons_per_atom": 9.9, "centre_eV": -7.17, "lower_mark_eV": -7.3, "upper_mark_eV": -7.0}}, "states_at_the_fermi_level_per_eV_per_atom": 0.59, "mean_states_per_eV_per_atom_in_ranges_from_the_fermi_level": {"−1.5 to 0 eV": 0.82, "−0.3 to 0 eV": 0.6, "0 to 0.3 eV": 0.66, "0 to 1.5 eV": 0.56}, "shares_at_the_fermi_level_percent": {"Zr 4d": 76, "the rest": 24}, "states_at_the_fermi_level_per_eV_per_atom_of_its_element": {"Zr 4d": 1.13, "Zn 3d": 0.013}}, "structure": {"cell": {"a": 3.17, "c": 20.535}, "sites": [["Mg", "4e", 0, 0, 0.1976], ["Zr", "4e", 0, 0, 0.4109], ["Zn", "2a", 0, 0, 0]], "relaxed_in": "r²SCAN", "starting_structure": "a calculated one from the Alexandria database"}, "ground_state": {"method": "r²SCAN", "program": "our DFT code", "energy_above_hull_meV_per_atom": 28, "magnetic_order": "antiferromagnetic", "kind_of_order_is_decided_in_this_method": false}, "notes_on_the_results": {"notes": ["Within 1.5 eV of the Fermi level the density of states, per eV and atom and averaged over about 0.1 eV, is highest (1.24) at −0.65 eV. It stays above half of that from −1.53 to −0.23 eV, which reaches beyond those 1.5 eV. Within 1.5 eV of the Fermi level it is lowest (0.35) at +1.15 eV.", "The remaining notes are on the crystal's structure and ground state.", "The magnetic order is undecided, since the lowest states are too close to rank with confidence. Only some starts reach its moments, and DFT often gives such a metal moments that the real one lacks, so this one's may not be real."]}, "run_times": {"this_property": ["Our DFT code, r²SCAN single point with density of states, 2 runs (10 atoms, 1,764-point k-mesh for the density of states, spin-polarised): 25 s (363 k-points) and 45 s (867 k-points) on 16 vCPUs (AMD EPYC)."]}}